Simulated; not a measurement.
{"material": "Ag₃In on Si(110)", "family": "metallic compounds on silicon and germanium", "design": {"semiconductor": "Si", "face": "(110)", "contact": "Ag3In"}, "name": "Ag₃In on Si(110)", "semiconductor": "Si", "semiconductor_face": "(110)", "contact": "Ag3In", "contact_structure": "relaxed from COD 1510013", "contact_space_group": "Pm-3m", "spin": "none, so any magnetic order is left out", "terminating_element": null, "segregated_element": null, "method": "Periodic cells of alternating semiconductor and contact, each with two interfaces and its own orientation of the contact, which takes the strain. The learned potential PET-MAD chose each cell's endings and arrangement. Our DFT code then relaxed all but the semiconductor's middle in r²SCAN (PAW, 480 eV). A barrier joins r²SCAN's Fermi level to the bulk's HSE06 band edges through the electrostatic potential in that middle, with spin–orbit coupling in the valence edge. It and the interface energy are means of the cell's two interfaces. The interface energy is against the bulk semiconductor and the strained contact, whose strain energy is the learned potential's, at the chemical potentials given, which are in the middle of any range that is left free, and against the pure element for any added atoms. That with no reservoir has each cell at the potentials that favour it least, of those that the two crystals allow. A relaxation has settled once its forces are under 0.12 eV/Å and the next step promises under 0.03 eV, or once they are under 0.35 eV/Å and two steps have gained under 0.03 eV.", "check_against_measurements": {"summary": "This method failed its comparison with measurements on such contacts. Against published barriers of 12 compound contacts on Si and Ge, half of them sputtered nitrides and most with one reading, it was 0.30 eV off (root mean square). The difference between two contacts was 0.36 eV off, which is worse than the 0.26 eV of predicting none, and had the right sign in only 7 of 18 pairs that differ by 0.2 eV or more. Three of the nitrides, including the worst miss, had an amorphous layer at the interface, which the calculation lacks, but it fails without them too. SiGe and interface energies are unchecked. So these values are this method's, and aren't known to be a real contact's.", "properties": {}}, "notes": ["every interface is clean and at 0 K; the search lets the outer 3 to 4 Å of each crystal mix, which for a reactive metal can take up most or all of the contact, as that may be only 11 Å thick", "the search is short and can miss the lowest arrangement, and the barriers have no image lowering or band bending", "the k-mesh is shifted to leave out the zone's centre, so states at a band's very edge aren't sampled; a negative barrier means that the Fermi level lies in the band, and its size is rough", "VASP supplied the band edges' small steps from the k-mesh to the true extrema, and the spin–orbit shift"], "electron_barrier_eV": 0.74, "hole_barrier_eV": 0.38, "hse06_band_gap_eV": 1.12, "interface_energy_J_per_m2": 0.87, "interface_energy_with_no_reservoir_J_per_m2": 0.89, "values_are": "means over the cells", "cells_without_a_result": 0, "barrier_standard_error_eV": 0.1, "barrier_standard_error_is": "from the 0.14 eV by which such a contact's cells usually scatter", "chemical_potentials_against_the_elements_eV": {"Si": 0.0, "Ag": -0.03, "In": -0.08}, "cells": [{"contact_face": "(100)", "contact_strains_percent": [2.7, -3.1], "area_angstrom2": 104.6, "formula": "Ag58In24Si130", "electron_barrier_eV": 0.69, "hole_barrier_eV": 0.43, "interface_energy_J_per_m2": 0.9, "k_mesh": [4, 2, 1], "largest_force_eV_per_angstrom": 0.039, "relaxation_settled": true, "thickest_mixed_layer_angstrom": 0.0, "contact_atoms": 82, "contact_atoms_over_3.6_angstrom_from_the_semiconductors": 60, "structure_from_the_learned_potential": {"lattice_angstrom": [[-7.693, 5.44, 0.0], [-3.846, -10.879, 0.0], [-3.876, -0.015, 40.537]], "species": ["Ag", "Ag", "Ag", "Ag", "Ag", "Ag", "Ag", "Ag", "Ag", "Ag", "Ag", "Ag", "Ag", "In", "In", "Ag", "In", "Ag", "In", "Ag", "In", "In", "Ag", "Si", "Si", "Si", "Si", "Si", "Si", "Si", "Si", "Si", "Si", "Si", "Si", "Si", "Si", "Si", "Si", "Si", "Si", "Si", "Si", "Si", "Si", "Si", "Si", "Si", "Si", "Si", "Si", "Si", "Si", "Si", "Si", "Si", "Si", "Si", "Si", "Si", "Si", "Si", "Si", "Si", "Si", "Si", "Si", "Si", "Si", "Si", "Si", "Si", "Si", "Si", "Si", "Si", "Si", "Si", "Si", "Si", "Si", "Si", "Si", "Si", "Si", "Si", "Si", "Si", "Si", "Si", "Si", "Si", "Si", "Si", "Si", "Si", "Si", "Si", "Si", "Si", "Si", "Si", "Si", "Si", "Si", "Si", "Si", "Si", "Si", "Si", "Si", "Si", "Si", "Si", "Si", "Si", "Si", "Si", "Si", "Si", "Si", "Si", "Si", "Si", "Si", "Si", "Si", "Si", "Si", "Si", "Si", "Si", "Si", "Si", "Si", "Si", "Si", "Si", "Si", "Si", "Si", "Si", "Si", "Si", "Si", "Si", "Si", "Si", "Si", "Si", "Si", "Si", "Si", "Ag", "In", "In", "Ag", "In", "Ag", "In", "Ag", "In", "In", "Ag", "Ag", "Ag", "Ag", "Ag", "Ag", "Ag", "Ag", "Ag", "Ag", "Ag", "Ag", "Ag", "Ag", "In", "Ag", "In", "Ag", "In", "Ag", "In", "Ag", "In", "Ag", "In", "Ag", "Ag", "Ag", "Ag", "Ag", "Ag", "Ag", "Ag", "Ag", "Ag", "Ag", "Ag", "Ag", "In", "Ag", "In", "Ag", "In", "Ag", "In", "Ag", "In", "Ag", "In"], "cartesian_positions_angstrom": [[-5.885, 0.391, -16.179], [-7.941, -4.941, -16.123], [-8.754, 0.982, -16.258], [-10.877, -4.285, -16.023], [-7.754, 3.713, -16.048], [-4.961, 3.123, -16.049], [-7.07, -2.221, -16.025], [-6.15, -8.796, -16.001], [-3.94, -3.365, -15.906], [-2.742, -0.719, -15.833], [-5.117, -6.026, -15.877], [-10.03, -1.533, -15.8], [-1.7, -2.976, -14.029], [-4.928, -1.195, -14.088], [-7.253, -6.566, -14.0], [-7.987, -0.408, -13.936], [-9.006, -3.505, -13.921], [-4.479, -8.16, -13.905], [-6.367, 1.943, -13.892], [-5.983, -3.908, -13.904], [-0.225, -0.17, -13.73], [-3.337, -5.213, -13.613], [-2.932, 0.805, -13.28], [-5.776, -2.715, -11.634], [-5.764, -8.287, -11.583], [-7.655, -1.281, -11.598], [-3.802, -6.846, -11.544], [-1.955, -2.661, -11.564], [-3.845, -1.266, -11.55], [-7.661, -6.898, -11.476], [-5.801, 2.753, -11.476], [-9.525, -2.688, -11.479], [-7.708, 4.109, -11.405], [-5.738, -4.06, -9.686], [-1.937, -4.076, -9.678], [-7.654, -5.424, -9.646], [-3.848, -5.452, -9.636], [-7.7, 0.017, -9.651], [-9.582, -4.088, -9.61], [-5.791, 1.369, -9.598], [-3.859, 0.041, -9.606], [-1.903, 1.356, -9.588], [-11.521, -5.406, -9.536], [-1.928, -2.728, -7.722], [-5.769, -2.719, -7.731], [-7.677, -6.78, -7.702], [-7.688, -1.344, -7.718], [-9.601, -2.713, -7.694], [-3.836, -6.793, -7.696], [-3.846, -1.361, -7.707], [-5.757, 2.734, -7.681], [-5.762, -8.144, -7.685], [-7.69, 4.071, -7.662], [-5.765, -4.068, -5.787], [-5.761, 1.36, -5.768], [-1.92, -4.075, -5.78], [-5.771, -9.517, -5.768], [-9.613, -4.076, -5.77], [-3.844, -0.006, -5.774], [-7.688, -5.431, -5.77], [-0.001, 0.005, -5.756], [-3.843, -5.434, -5.77], [-7.689, 0.001, -5.777], [-3.846, -1.36, -3.846], [-7.693, -6.8, -3.846], [-7.693, 4.08, -3.846], [-3.846, -6.8, -3.846], [-7.693, -1.36, -3.846], [-5.77, -8.159, -3.846], [-5.77, -2.72, -3.846], [-9.616, -2.72, -3.846], [-1.923, -2.72, -3.846], [-5.77, 2.72, -3.846], [-5.77, -9.519, -1.923], [-5.77, -4.08, -1.923], [-9.616, -4.08, -1.923], [-1.923, -4.08, -1.923], [-5.77, 1.36, -1.923], [-3.846, -5.44, -1.923], [-3.846, 0.0, -1.923], [-7.693, 0.0, -1.923], [0.0, 0.0, -1.923], [-7.693, -5.44, -1.923], [-3.846, -6.8, 0.0], [-3.846, -1.36, 0.0], [-7.693, -1.36, 0.0], [-7.693, 4.08, 0.0], [-7.693, -6.8, 0.0], [-1.923, -2.72, 0.0], [-5.77, -8.159, 0.0], [-5.77, 2.72, 0.0], [-9.616, -2.72, 0.0], [-5.77, -2.72, 0.0], [-1.923, -4.08, 1.923], [-5.77, -9.519, 1.923], [-5.77, 1.36, 1.923], [-9.616, -4.08, 1.923], [-5.77, -4.08, 1.923], [0.0, 0.0, 1.923], [-3.846, -5.44, 1.923], [-7.693, -5.44, 1.923], [-7.693, 0.0, 1.923], [-3.846, 0.0, 1.923], [-7.693, 4.08, 3.846], [-3.846, -6.8, 3.846], [-7.693, -6.8, 3.846], [-7.693, -1.36, 3.846], [-3.846, -1.36, 3.846], [-9.616, -2.72, 3.846], [-1.923, -2.72, 3.846], [-5.77, -2.72, 3.846], [-5.77, 2.72, 3.846], [-5.77, -8.159, 3.846], [-9.618, -4.076, 5.784], [-1.922, -4.085, 5.766], [-5.773, -4.082, 5.779], [-5.779, 1.357, 5.767], [-5.774, -9.522, 5.768], [-7.698, -0.012, 5.777], [-0.002, 0.003, 5.773], [-3.856, -0.0, 5.759], [-7.696, -5.441, 5.774], [-3.849, -5.445, 5.781], [-3.86, -1.38, 7.662], [-5.777, 2.724, 7.687], [-1.926, -2.717, 7.682], [-7.706, -1.373, 7.707], [-7.696, -6.807, 7.697], [-5.768, -8.165, 7.694], [-3.854, -6.798, 7.717], [-7.692, 4.087, 7.703], [-9.627, -2.732, 7.731], [-5.788, -2.742, 7.724], [-3.848, 0.018, 9.539], [-5.769, 1.34, 9.588], [-7.725, 0.026, 9.609], [-1.965, -4.089, 9.595], [-1.91, 1.336, 9.609], [-3.875, -5.44, 9.65], [-7.717, -5.47, 9.639], [-11.522, -5.441, 9.649], [-5.805, -4.095, 9.677], [-9.606, -4.077, 9.686], [-3.887, -1.352, 11.406], [-5.704, -8.147, 11.479], [-1.981, -2.71, 11.476], [-7.689, 3.958, 11.476], [-7.715, -1.286, 11.55], [-5.825, -2.681, 11.563], [-3.834, -6.739, 11.599], [-7.674, -6.867, 11.547], [-5.789, 2.575, 11.583], [-9.648, -2.733, 11.634], [-6.78, 0.776, 13.272], [-7.2, -5.223, 13.603], [-4.065, -0.188, 13.726], [-9.849, -3.921, 13.905], [-2.549, -3.505, 13.894], [-4.496, 2.7, 13.901], [-5.172, -8.954, 13.915], [-4.163, -5.861, 13.935], [-7.27, 4.295, 13.993], [-8.799, -1.2, 14.079], [-5.578, -2.976, 14.029], [-6.206, -6.984, 15.796], [-8.986, -6.04, 15.87], [-6.621, -0.732, 15.834], [-7.814, -3.379, 15.903], [-6.175, 2.068, 15.993], [-3.244, -7.679, 16.023], [-1.14, -2.328, 16.048], [-3.937, -1.734, 16.049], [-3.203, 1.144, 16.02], [-4.936, -4.466, 16.252], [-4.115, -10.398, 16.116], [-2.068, -5.064, 16.175], [-3.977, -6.082, 18.328], [-5.121, -8.673, 18.15], [-9.835, -4.183, 18.078], [-6.954, 3.972, 18.144], [-7.998, -7.865, 18.078], [-5.028, 0.255, 18.105], [-2.152, -0.563, 18.174], [-3.028, -3.332, 18.269], [-7.832, 1.18, 18.168], [-8.75, -1.555, 18.077], [-5.956, -2.494, 18.115], [-7.016, -5.198, 18.102], [-6.078, -6.929, 20.264], [-3.016, -7.916, 20.265], [-4.093, -10.531, 20.265], [-8.928, -6.035, 20.265], [-5.979, 2.098, 20.265], [-3.162, 1.235, 20.265], [-4.066, -1.499, 20.265], [-1.122, -2.389, 20.265], [-1.967, -5.191, 20.265], [-6.869, -0.68, 20.265], [-7.9, -3.367, 20.265], [-5.065, -4.235, 20.266], [-3.976, -6.082, 22.204], [-5.126, -8.672, 22.382], [-9.838, -4.182, 22.457], [-6.958, 3.973, 22.389], [-8.002, -7.867, 22.454], [-5.031, 0.252, 22.427], [-2.155, -0.564, 22.361], [-3.028, -3.331, 22.264], [-7.833, 1.178, 22.364], [-8.75, -1.554, 22.457], [-5.958, -2.495, 22.42], [-7.019, -5.2, 22.43]]}, "structure_relaxed_in_r2scan": {"lattice_angstrom": [[-7.693, 5.44, 0.0], [-3.846, -10.879, 0.0], [-3.851, -0.015, 40.452]], "species": ["Ag", "Ag", "Ag", "Ag", "Ag", "Ag", "Ag", "Ag", "Ag", "Ag", "Ag", "Ag", "Ag", "In", "In", "Ag", "In", "Ag", "In", "Ag", "In", "In", "Ag", "Si", "Si", "Si", "Si", "Si", "Si", "Si", "Si", "Si", "Si", "Si", "Si", "Si", "Si", "Si", "Si", "Si", "Si", "Si", "Si", "Si", "Si", "Si", "Si", "Si", "Si", "Si", "Si", "Si", "Si", "Si", "Si", "Si", "Si", "Si", "Si", "Si", "Si", "Si", "Si", "Si", "Si", "Si", "Si", "Si", "Si", "Si", "Si", "Si", "Si", "Si", "Si", "Si", "Si", "Si", "Si", "Si", "Si", "Si", "Si", "Si", "Si", "Si", "Si", "Si", "Si", "Si", "Si", "Si", "Si", "Si", "Si", "Si", "Si", "Si", "Si", "Si", "Si", "Si", "Si", "Si", "Si", "Si", "Si", "Si", "Si", "Si", "Si", "Si", "Si", "Si", "Si", "Si", "Si", "Si", "Si", "Si", "Si", "Si", "Si", "Si", "Si", "Si", "Si", "Si", "Si", "Si", "Si", "Si", "Si", "Si", "Si", "Si", "Si", "Si", "Si", "Si", "Si", "Si", "Si", "Si", "Si", "Si", "Si", "Si", "Si", "Si", "Si", "Si", "Si", "Ag", "In", "In", "Ag", "In", "Ag", "In", "Ag", "In", "In", "Ag", "Ag", "Ag", "Ag", "Ag", "Ag", "Ag", "Ag", "Ag", "Ag", "Ag", "Ag", "Ag", "Ag", "In", "Ag", "In", "Ag", "In", "Ag", "In", "Ag", "In", "Ag", "In", "Ag", "Ag", "Ag", "Ag", "Ag", "Ag", "Ag", "Ag", "Ag", "Ag", "Ag", "Ag", "Ag", "In", "Ag", "In", "Ag", "In", "Ag", "In", "Ag", "In", "Ag", "In"], "cartesian_positions_angstrom": [[-5.916, 0.365, -16.152], [-7.944, -4.959, -16.115], [-8.771, 1.009, -16.249], [-10.871, -4.254, -15.992], [-7.776, 3.728, -16.008], [-4.99, 3.112, -16.042], [-7.09, -2.246, -16.035], [-6.202, -8.793, -15.961], [-3.948, -3.365, -15.903], [-2.762, -0.725, -15.812], [-5.109, -6.01, -15.874], [-10.012, -1.509, -15.798], [-1.742, -2.947, -14.027], [-4.949, -1.206, -14.054], [-7.207, -6.58, -14.016], [-8.006, -0.434, -13.946], [-8.965, -3.484, -13.908], [-4.494, -8.172, -13.912], [-6.428, 1.928, -13.885], [-5.972, -3.92, -13.905], [-0.164, -0.123, -13.704], [-3.334, -5.221, -13.616], [-2.91, 0.76, -13.207], [-5.786, -2.682, -11.645], [-5.762, -8.291, -11.557], [-7.666, -1.262, -11.598], [-3.801, -6.862, -11.55], [-1.965, -2.686, -11.56], [-3.837, -1.269, -11.519], [-7.661, -6.906, -11.493], [-5.804, 2.747, -11.491], [-9.521, -2.693, -11.466], [-7.72, 4.095, -11.415], [-5.738, -4.065, -9.7], [-1.943, -4.081, -9.668], [-7.651, -5.434, -9.654], [-3.85, -5.46, -9.641], [-7.702, 0.02, -9.641], [-9.584, -4.105, -9.608], [-5.794, 1.372, -9.596], [-3.858, 0.047, -9.586], [-1.898, 1.351, -9.569], [-11.525, -5.419, -9.534], [-1.933, -2.729, -7.718], [-5.768, -2.72, -7.74], [-7.675, -6.782, -7.706], [-7.689, -1.35, -7.719], [-9.601, -2.719, -7.698], [-3.837, -6.798, -7.697], [-3.848, -1.361, -7.699], [-5.756, 2.737, -7.685], [-5.762, -8.143, -7.676], [-7.693, 4.064, -7.66], [-5.766, -4.071, -5.79], [-5.761, 1.361, -5.77], [-1.92, -4.079, -5.779], [-5.771, -9.521, -5.765], [-9.613, -4.077, -5.772], [-3.845, -0.004, -5.77], [-7.687, -5.432, -5.773], [0.0, 0.003, -5.758], [-3.843, -5.436, -5.773], [-7.686, -0.001, -5.78], [-3.846, -1.36, -3.846], [-7.693, -6.8, -3.846], [-7.693, 4.08, -3.846], [-3.846, -6.8, -3.846], [-7.693, -1.36, -3.846], [-5.77, -8.159, -3.846], [-5.77, -2.72, -3.846], [-9.616, -2.72, -3.846], [-1.923, -2.72, -3.846], [-5.77, 2.72, -3.846], [-5.77, -9.519, -1.923], [-5.77, -4.08, -1.923], [-9.616, -4.08, -1.923], [-1.923, -4.08, -1.923], [-5.77, 1.36, -1.923], [-3.846, -5.44, -1.923], [-3.846, 0.0, -1.923], [-7.693, 0.0, -1.923], [0.0, 0.0, -1.923], [-7.693, -5.44, -1.923], [-3.846, -6.8, 0.0], [-3.846, -1.36, 0.0], [-7.693, -1.36, 0.0], [-7.693, 4.08, 0.0], [-7.693, -6.8, 0.0], [-1.923, -2.72, 0.0], [-5.77, -8.159, 0.0], [-5.77, 2.72, 0.0], [-9.616, -2.72, 0.0], [-5.77, -2.72, 0.0], [-1.923, -4.08, 1.923], [-5.77, -9.519, 1.923], [-5.77, 1.36, 1.923], [-9.616, -4.08, 1.923], [-5.77, -4.08, 1.923], [0.0, 0.0, 1.923], [-3.846, -5.44, 1.923], [-7.693, -5.44, 1.923], [-7.693, 0.0, 1.923], [-3.846, 0.0, 1.923], [-7.693, 4.08, 3.846], [-3.846, -6.8, 3.846], [-7.693, -6.8, 3.846], [-7.693, -1.36, 3.846], [-3.846, -1.36, 3.846], [-9.616, -2.72, 3.846], [-1.923, -2.72, 3.846], [-5.77, -2.72, 3.846], [-5.77, 2.72, 3.846], [-5.77, -8.159, 3.846], [-9.617, -4.074, 5.791], [-1.92, -4.081, 5.772], [-5.772, -4.081, 5.781], [-5.776, 1.356, 5.766], [-5.772, -9.519, 5.772], [-7.697, -0.007, 5.773], [0.001, 0.004, 5.776], [-3.852, -0.0, 5.76], [-7.694, -5.44, 5.776], [-3.845, -5.444, 5.782], [-3.855, -1.381, 7.664], [-5.77, 2.729, 7.681], [-1.918, -2.709, 7.69], [-7.703, -1.366, 7.702], [-7.691, -6.804, 7.701], [-5.762, -8.165, 7.703], [-3.85, -6.795, 7.722], [-7.684, 4.092, 7.709], [-9.622, -2.727, 7.744], [-5.787, -2.735, 7.723], [-3.842, 0.011, 9.541], [-5.755, 1.342, 9.575], [-7.715, 0.037, 9.594], [-1.958, -4.077, 9.602], [-1.901, 1.327, 9.613], [-3.867, -5.429, 9.648], [-7.707, -5.47, 9.649], [-11.509, -5.445, 9.661], [-5.801, -4.088, 9.675], [-9.596, -4.074, 9.704], [-3.884, -1.355, 11.423], [-5.687, -8.145, 11.476], [-1.971, -2.706, 11.502], [-7.675, 3.962, 11.502], [-7.697, -1.281, 11.528], [-5.823, -2.696, 11.572], [-3.833, -6.712, 11.606], [-7.661, -6.874, 11.559], [-5.775, 2.577, 11.566], [-9.647, -2.696, 11.654], [-6.759, 0.746, 13.219], [-7.196, -5.239, 13.63], [-4.01, -0.14, 13.717], [-9.83, -3.929, 13.918], [-2.599, -3.521, 13.901], [-4.512, 2.689, 13.926], [-5.133, -8.932, 13.921], [-4.172, -5.888, 13.959], [-7.222, 4.29, 14.028], [-8.809, -1.213, 14.065], [-5.606, -2.961, 14.042], [-6.181, -6.962, 15.815], [-8.97, -6.025, 15.893], [-6.627, -0.738, 15.836], [-7.81, -3.38, 15.923], [-6.215, 2.073, 15.983], [-3.254, -7.698, 16.056], [-1.156, -2.337, 16.061], [-3.947, -1.725, 16.028], [-3.192, 1.173, 16.012], [-4.936, -4.447, 16.267], [-4.107, -10.411, 16.134], [-2.078, -5.086, 16.172], [-3.98, -6.081, 18.323], [-5.154, -8.669, 18.138], [-9.826, -4.193, 18.091], [-6.971, 3.968, 18.138], [-8.018, -7.848, 18.041], [-5.031, 0.27, 18.078], [-2.172, -0.552, 18.156], [-3.025, -3.329, 18.26], [-7.84, 1.164, 18.161], [-8.736, -1.564, 18.056], [-5.956, -2.49, 18.113], [-7.028, -5.192, 18.106], [-6.084, -6.917, 20.241], [-3.027, -7.925, 20.242], [-4.103, -10.529, 20.243], [-8.938, -6.047, 20.242], [-5.988, 2.101, 20.242], [-3.198, 1.264, 20.242], [-4.066, -1.492, 20.243], [-1.122, -2.39, 20.243], [-1.953, -5.219, 20.242], [-6.845, -0.679, 20.242], [-7.905, -3.358, 20.242], [-5.056, -4.224, 20.243], [-3.978, -6.083, 22.158], [-5.153, -8.668, 22.341], [-9.821, -4.192, 22.392], [-6.966, 3.967, 22.343], [-8.015, -7.849, 22.441], [-5.027, 0.27, 22.403], [-2.169, -0.553, 22.326], [-3.021, -3.33, 22.22], [-7.836, 1.162, 22.321], [-8.731, -1.565, 22.426], [-5.953, -2.489, 22.369], [-7.026, -5.192, 22.373]]}}, {"contact_face": "(110)", "contact_strains_percent": [6.1, 6.1], "area_angstrom2": 83.7, "formula": "Ag34In14Si104", "electron_barrier_eV": 0.79, "hole_barrier_eV": 0.33, "interface_energy_J_per_m2": 0.84, "k_mesh": [4, 4, 1], "largest_force_eV_per_angstrom": 0.057, "relaxation_settled": true, "thickest_mixed_layer_angstrom": 0.0, "contact_atoms": 48, "contact_atoms_over_3.6_angstrom_from_the_semiconductors": 30, "structure_from_the_learned_potential": {"lattice_angstrom": [[7.693, 0.0, 0.0], [0.0, 10.879, 0.0], [-3.704, 2.103, 36.694]], "species": ["Ag", "Ag", "Ag", "In", "In", "In", "Ag", "Ag", "Ag", "Ag", "Ag", "Ag", "In", "In", "In", "Ag", "Si", "Si", "Si", "Si", "Si", "Si", "Si", "Si", "Si", "Si", "Si", "Si", "Si", "Si", "Si", "Si", "Si", "Si", "Si", "Si", "Si", "Si", "Si", "Si", "Si", "Si", "Si", "Si", "Si", "Si", "Si", "Si", "Si", "Si", "Si", "Si", "Si", "Si", "Si", "Si", "Si", "Si", "Si", "Si", "Si", "Si", "Si", "Si", "Si", "Si", "Si", "Si", "Si", "Si", "Si", "Si", "Si", "Si", "Si", "Si", "Si", "Si", "Si", "Si", "Si", "Si", "Si", "Si", "Si", "Si", "Si", "Si", "Si", "Si", "Si", "Si", "Si", "Si", "Si", "Si", "Si", "Si", "Si", "Si", "Si", "Si", "Si", "Si", "Si", "Si", "Si", "Si", "Si", "Si", "Si", "Si", "Si", "Si", "Si", "Si", "Si", "Si", "Si", "Si", "Ag", "In", "In", "Ag", "Ag", "Ag", "Ag", "Ag", "In", "In", "Ag", "Ag", "In", "Ag", "Ag", "Ag", "Ag", "Ag", "Ag", "Ag", "Ag", "In", "Ag", "In", "Ag", "In", "Ag", "Ag", "Ag", "Ag", "Ag", "Ag"], "cartesian_positions_angstrom": [[7.563, 1.692, -15.938], [2.957, 9.149, -15.742], [5.299, 5.056, -16.24], [5.571, 10.478, -16.051], [0.043, 7.223, -15.78], [2.401, 4.109, -15.373], [4.77, 2.481, -14.844], [7.325, 4.037, -14.357], [5.211, 7.947, -14.389], [0.713, 9.844, -14.223], [2.249, 7.055, -13.928], [1.756, 1.826, -13.902], [3.734, 10.865, -13.644], [4.572, 5.369, -13.533], [6.733, 0.957, -13.235], [7.291, 6.437, -12.984], [1.852, 8.113, -11.665], [0.025, 4.203, -11.623], [7.644, 9.574, -11.622], [5.765, 8.133, -11.65], [1.92, 2.772, -11.608], [5.888, 2.718, -11.428], [3.809, 9.437, -11.484], [3.912, 3.992, -11.455], [1.93, 1.388, -9.681], [1.92, 6.816, -9.67], [0.028, 10.871, -9.636], [7.691, 5.467, -9.631], [3.852, 0.007, -9.62], [5.775, 6.828, -9.656], [5.804, 1.335, -9.551], [3.861, 5.453, -9.616], [1.927, 2.722, -7.72], [1.94, 8.149, -7.715], [0.003, 4.086, -7.709], [0.024, 9.512, -7.711], [5.769, 2.728, -7.665], [5.774, 8.177, -7.714], [3.847, 9.533, -7.692], [3.847, 4.094, -7.689], [5.774, 6.808, -5.784], [5.776, 1.355, -5.758], [1.928, 6.802, -5.776], [1.925, 1.368, -5.782], [0.008, -0.005, -5.779], [0.003, 5.441, -5.776], [3.845, 0.004, -5.765], [3.849, 5.446, -5.764], [0.0, 9.519, -3.846], [0.0, 4.08, -3.846], [3.846, 9.519, -3.846], [3.846, 4.08, -3.846], [1.923, 2.72, -3.846], [1.923, 8.159, -3.846], [5.77, 2.72, -3.846], [5.77, 8.159, -3.846], [1.923, 1.36, -1.923], [1.923, 6.8, -1.923], [5.77, 1.36, -1.923], [5.77, 6.8, -1.923], [3.846, 5.44, -1.923], [3.846, 0.0, -1.923], [0.0, 5.44, -1.923], [0.0, 0.0, -1.923], [3.846, 4.08, 0.0], [3.846, 9.519, 0.0], [0.0, 4.08, 0.0], [0.0, 9.519, 0.0], [5.77, 8.159, 0.0], [5.77, 2.72, 0.0], [1.923, 8.159, 0.0], [1.923, 2.72, 0.0], [5.77, 6.8, 1.923], [5.77, 1.36, 1.923], [1.923, 6.8, 1.923], [1.923, 1.36, 1.923], [0.0, 0.0, 1.923], [0.0, 5.44, 1.923], [3.846, 0.0, 1.923], [3.846, 5.44, 1.923], [0.0, 9.519, 3.846], [0.0, 4.08, 3.846], [3.846, 9.519, 3.846], [3.846, 4.08, 3.846], [1.923, 2.72, 3.846], [1.923, 8.159, 3.846], [5.77, 2.72, 3.846], [5.77, 8.159, 3.846], [1.919, 1.355, 5.755], [1.923, 6.799, 5.778], [5.768, 1.361, 5.781], [5.761, 6.794, 5.765], [3.843, 5.432, 5.777], [3.844, -0.001, 5.777], [-0.007, 5.438, 5.778], [-0.006, -0.007, 5.771], [1.917, 2.733, 7.657], [7.681, 9.487, 7.681], [7.676, 4.081, 7.71], [1.934, 8.153, 7.713], [5.747, 8.142, 7.695], [3.847, 9.532, 7.717], [3.85, 4.08, 7.713], [5.762, 2.701, 7.728], [1.904, 1.341, 9.536], [7.682, -0.024, 9.588], [7.675, 5.47, 9.63], [1.926, 6.785, 9.642], [5.737, 6.805, 9.64], [3.829, 10.876, 9.671], [5.773, 1.36, 9.688], [3.831, 5.398, 9.678], [1.847, 2.718, 11.423], [0.04, 9.484, 11.523], [1.928, 8.073, 11.627], [7.702, 4.18, 11.59], [5.726, 8.239, 11.523], [3.774, 9.554, 11.643], [3.838, 3.987, 11.595], [5.822, 2.714, 11.644], [0.779, 6.287, 13.043], [0.662, 0.867, 12.926], [5.55, 6.747, 13.668], [3.263, 5.126, 13.713], [3.3, 10.706, 13.802], [5.716, 1.585, 13.896], [0.351, 3.768, 14.274], [0.382, 9.275, 14.346], [2.922, 2.439, 14.847], [5.362, 9.572, 15.286], [5.382, 4.163, 15.329], [2.792, 7.8, 14.6], [0.01, 6.289, 15.775], [0.305, 1.129, 15.644], [4.819, 6.829, 16.555], [-0.262, 8.876, 17.167], [-0.19, 3.512, 17.18], [2.446, 4.843, 16.369], [2.387, 10.178, 16.431], [4.86, 1.244, 16.592], [4.636, 9.446, 18.111], [2.209, 7.495, 17.657], [-0.689, 6.069, 18.516], [4.686, 3.948, 18.073], [2.253, 1.946, 17.78], [-0.534, 0.719, 18.238], [1.723, 4.552, 19.077], [4.257, 6.596, 19.449], [4.513, 1.181, 19.51], [-0.908, 3.277, 20.086], [-0.905, 8.638, 19.923], [1.711, 9.959, 19.268]]}, "structure_relaxed_in_r2scan": {"lattice_angstrom": [[7.693, 0.0, 0.0], [0.0, 10.879, 0.0], [-3.797, 2.048, 36.68]], "species": ["Ag", "Ag", "Ag", "In", "In", "In", "Ag", "Ag", "Ag", "Ag", "Ag", "Ag", "In", "In", "In", "Ag", "Si", "Si", "Si", "Si", "Si", "Si", "Si", "Si", "Si", "Si", "Si", "Si", "Si", "Si", "Si", "Si", "Si", "Si", "Si", "Si", "Si", "Si", "Si", "Si", "Si", "Si", "Si", "Si", "Si", "Si", "Si", "Si", "Si", "Si", "Si", "Si", "Si", "Si", "Si", "Si", "Si", "Si", "Si", "Si", "Si", "Si", "Si", "Si", "Si", "Si", "Si", "Si", "Si", "Si", "Si", "Si", "Si", "Si", "Si", "Si", "Si", "Si", "Si", "Si", "Si", "Si", "Si", "Si", "Si", "Si", "Si", "Si", "Si", "Si", "Si", "Si", "Si", "Si", "Si", "Si", "Si", "Si", "Si", "Si", "Si", "Si", "Si", "Si", "Si", "Si", "Si", "Si", "Si", "Si", "Si", "Si", "Si", "Si", "Si", "Si", "Si", "Si", "Si", "Si", "Ag", "In", "In", "Ag", "Ag", "Ag", "Ag", "Ag", "In", "In", "Ag", "Ag", "In", "Ag", "Ag", "Ag", "Ag", "Ag", "Ag", "Ag", "Ag", "In", "Ag", "In", "Ag", "In", "Ag", "Ag", "Ag", "Ag", "Ag", "Ag"], "cartesian_positions_angstrom": [[7.558, 1.663, -15.96], [2.983, 9.173, -15.741], [5.29, 5.056, -16.234], [5.656, 10.391, -15.976], [0.026, 7.235, -15.765], [2.435, 4.064, -15.412], [4.798, 2.445, -14.902], [7.361, 4.015, -14.397], [5.208, 7.933, -14.385], [0.703, 9.882, -14.25], [2.214, 7.068, -13.924], [1.747, 1.814, -13.916], [3.755, 10.889, -13.642], [4.559, 5.363, -13.529], [6.743, 0.992, -13.203], [7.253, 6.38, -12.987], [1.85, 8.135, -11.671], [0.0, 4.186, -11.622], [7.632, 9.58, -11.63], [5.766, 8.138, -11.661], [1.896, 2.753, -11.617], [5.876, 2.714, -11.392], [3.816, 9.447, -11.493], [3.892, 3.979, -11.459], [1.919, 1.383, -9.679], [1.911, 6.82, -9.67], [0.02, 10.862, -9.631], [7.688, 5.465, -9.633], [3.842, 0.001, -9.618], [5.767, 6.827, -9.668], [5.794, 1.324, -9.532], [3.852, 5.451, -9.622], [1.924, 2.724, -7.725], [1.934, 8.146, -7.715], [0.002, 4.087, -7.711], [0.017, 9.504, -7.708], [5.766, 2.732, -7.66], [5.763, 8.174, -7.722], [3.838, 9.531, -7.69], [3.842, 4.097, -7.69], [5.773, 6.808, -5.788], [5.774, 1.357, -5.758], [1.925, 6.801, -5.776], [1.922, 1.369, -5.785], [0.006, -0.006, -5.781], [0.003, 5.44, -5.778], [3.843, 0.005, -5.766], [3.849, 5.446, -5.763], [0.0, 9.519, -3.846], [0.0, 4.08, -3.846], [3.846, 9.519, -3.846], [3.846, 4.08, -3.846], [1.923, 2.72, -3.846], [1.923, 8.159, -3.846], [5.77, 2.72, -3.846], [5.77, 8.159, -3.846], [1.923, 1.36, -1.923], [1.923, 6.8, -1.923], [5.77, 1.36, -1.923], [5.77, 6.8, -1.923], [3.846, 5.44, -1.923], [3.846, 0.0, -1.923], [0.0, 5.44, -1.923], [0.0, 0.0, -1.923], [3.846, 4.08, 0.0], [3.846, 9.519, 0.0], [0.0, 4.08, 0.0], [0.0, 9.519, 0.0], [5.77, 8.159, 0.0], [5.77, 2.72, 0.0], [1.923, 8.159, 0.0], [1.923, 2.72, 0.0], [5.77, 6.8, 1.923], [5.77, 1.36, 1.923], [1.923, 6.8, 1.923], [1.923, 1.36, 1.923], [0.0, 0.0, 1.923], [0.0, 5.44, 1.923], [3.846, 0.0, 1.923], [3.846, 5.44, 1.923], [0.0, 9.519, 3.846], [0.0, 4.08, 3.846], [3.846, 9.519, 3.846], [3.846, 4.08, 3.846], [1.923, 2.72, 3.846], [1.923, 8.159, 3.846], [5.77, 2.72, 3.846], [5.77, 8.159, 3.846], [1.927, 1.355, 5.755], [1.929, 6.798, 5.78], [5.772, 1.362, 5.783], [5.767, 6.792, 5.765], [3.848, 5.432, 5.778], [3.853, -0.002, 5.78], [-0.001, 5.436, 5.778], [0.001, -0.005, 5.771], [1.929, 2.731, 7.655], [7.696, 9.488, 7.681], [7.687, 4.081, 7.71], [1.95, 8.155, 7.713], [5.762, 8.145, 7.691], [3.863, 9.532, 7.721], [3.862, 4.074, 7.714], [5.777, 2.7, 7.73], [1.935, 1.334, 9.527], [7.711, -0.033, 9.596], [7.694, 5.466, 9.623], [1.947, 6.78, 9.637], [5.758, 6.813, 9.635], [3.859, 10.869, 9.678], [5.8, 1.358, 9.686], [3.854, 5.394, 9.677], [1.885, 2.717, 11.408], [0.076, 9.491, 11.547], [1.952, 8.068, 11.623], [7.75, 4.195, 11.607], [5.756, 8.243, 11.52], [3.794, 9.545, 11.659], [3.887, 3.985, 11.607], [5.884, 2.722, 11.639], [0.78, 6.312, 13.061], [0.675, 0.892, 12.939], [5.568, 6.703, 13.634], [3.256, 5.149, 13.697], [3.376, 10.753, 13.797], [5.727, 1.611, 13.894], [0.343, 3.812, 14.312], [0.395, 9.3, 14.387], [2.884, 2.447, 14.862], [5.381, 9.548, 15.301], [5.35, 4.15, 15.348], [2.796, 7.816, 14.616], [-0.028, 6.353, 15.764], [0.305, 1.19, 15.657], [4.796, 6.842, 16.556], [-0.275, 8.872, 17.211], [-0.217, 3.531, 17.182], [2.404, 4.869, 16.339], [2.369, 10.231, 16.444], [4.837, 1.238, 16.571], [4.605, 9.456, 18.113], [2.19, 7.521, 17.667], [-0.74, 6.084, 18.482], [4.659, 3.964, 18.068], [2.221, 1.985, 17.845], [-0.563, 0.735, 18.217], [1.688, 4.603, 19.032], [4.182, 6.59, 19.453], [4.495, 1.153, 19.488], [-0.952, 3.228, 20.04], [-0.983, 8.602, 19.954], [1.612, 9.915, 19.276]]}}], "run_times": ["structure search with the learned potential PET-MAD, 2 runs (152 to 212 atoms): 630 to 1,325 s each on 16 vCPUs (AMD EPYC).", "r²SCAN relaxation in our DFT code, 2 runs (152 to 212 atoms): 91 to 217 s each on 16 vCPUs (AMD EPYC).", "r²SCAN single point in our DFT code (212 atoms): 836 s on 16 vCPUs (Intel Xeon).", "r²SCAN single point in our DFT code (152 atoms): 181 s on 16 vCPUs (AMD EPYC)."]}